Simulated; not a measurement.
{"formula": "BaYS2F", "space_group": "P4/mmm", "property": "large polarons", "method": {"name": "r²SCAN+rVV10, by Fröhlich's model and Feynman's solution of it, from the band masses, the Born charges and the vibrations at Γ, with the response to a field in r²SCAN", "program": "dft", "known_error": "In our tests on six simple semiconductors and halides, the electrons' coupling lay within 20% of the value that follows from measurements in five (listed by Devreese, arXiv:cond-mat/0004497) and was half of it in CuCl (whose measured phonon we took from memory), and holes, edges of d or f bands and compounds of Pb, Bi or Po weren't tested."}, "notes": ["Masses are in electron masses, at the polar phonons' energy from each band edge, and α is the Fröhlich coupling. The model leaves out short-range forces, which can trap a carrier whatever its α.", "The remaining notes are on the crystal's structure and ground state.", "The gap in r²SCAN+rVV10 is typically 20 to 30% too narrow, by our tests."], "structure": {"cell": {"a": 5.328, "c": 4.324}, "sites": [["Ba", "1a", 0, 0, 0], ["Y", "1d", 0.5, 0.5, 0.5], ["S", "2e", 0, 0.5, 0.5], ["F", "1c", 0.5, 0.5, 0]], "relaxed_in": "r²SCAN+rVV10", "starting_structure": "a calculated one from the Alexandria database"}, "values": {"electron_frohlich_coupling": 3.16, "electron_polaron_binding_meV": 88, "electron_polaron_mass_m_e": 0.87, "hole_frohlich_coupling": 3.94, "hole_polaron_binding_meV": 111, "hole_polaron_mass_m_e": 1.9, "mean_longitudinal_polar_phonon_meV": 26}, "ground_state": {"method": "r²SCAN+rVV10", "program": "dft", "energy_above_hull_meV_per_atom": 48, "magnetic_order": "none"}, "notes_on_the_results": {"notes": ["ε∞ is 4.53 and ε₀ is too large to be sure of, and 1/ε∞ − 1/ε₀, as a mean over directions, is 0.198. The longitudinal polar modes that screen most lie between 8 and 60 meV. One mean stands for them only roughly.", "Electrons, at Γ: the conductivity mass is 0.38, and α uses ⟨√m⟩² = 0.44. Summed over the polar modes, α is 3.16, and with a mean phonon of 27 meV the length √(ħ/2mω) is 18.2 Å. The polaron is bound by 87.6 meV, and its mass is 0.87. With the band's anisotropy, the coupling is taken to add to the polaron's mass as α = 3.67 would in a round band. By direction and band, the masses run from about 0.27 to 1.6 or more, so one mass stands for them only roughly.", "Holes, at A: the conductivity mass is 0.59, and α uses ⟨√m⟩² = 0.68. Summed over the polar modes, α is 3.94, and with a mean phonon of 27 meV the length √(ħ/2mω) is 14.6 Å. The polaron is bound by 111 meV, and its mass is 1.9. With the band's anisotropy, the coupling is taken to add to the polaron's mass as α = 4.62 would in a round band. By direction and band, the masses run from about 0.42 to 2.6 or more, so one mass stands for them only roughly."]}, "run_times": {"this_property": ["r²SCAN+rVV10 finite-difference Γ-point phonons with their ground state (5 atoms, 175 k-points): 16 s on 16 vCPUs (AMD EPYC).", "r²SCAN DFPT permittivity and Born charges with their ground state (5 atoms, 175 k-points, further k-points of its own for the field's response): 17 s on 4 vCPUs (AMD EPYC).", "r²SCAN+rVV10 single point with band energies, 2 runs (5 atoms, 72 k-points, bands at 49 k-points): 11 to 12 s each on 4 vCPUs (Intel Xeon).", "Together these used 6.9 vCPU-minutes."]}}